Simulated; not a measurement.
{"formula": "Cd3TeSe2", "space_group": "Fdd2", "property": "surface energy and band edges", "of": {"face": "(0 0 1)", "terminations": ["half a plane of Cd, with TeSe2 at 1.56 Å beneath it as cut", "half a plane of Cd, with TeSe2 at 1.56 Å beneath it as cut"]}, "method": {"name": "r²SCAN+rVV10 on a slab, with HSE06 for the band edges that are marked so", "program": "dft", "known_error": "In our tests on ten faces, ionisation energies were on average 0.4 eV off in HSE06 and 0.8 in r²SCAN, and up to 1.1 and 1.7 too low (MgO), and seven faces' affinities 0.3 and 0.4 eV off on average, and up to 0.9 and 1.2; the surface energy is untested."}, "notes": ["The cut leaves half of one plane on each side, and a face that ends in a whole plane can have very different values.", "The cut breaks 6.9 Cd–Se (2.64 to 2.66 Å) and 3.4 Cd–Te (2.80 to 2.81 Å) bonds per nm², for the two new faces together.", "The slab's two sides end in the same planes, but their atoms may lie differently, so its energy and stress are their means, and any pair of numbers has one for each.", "The slab is bare and stoichiometric. A learned potential (PET-OMat) chose its cut and starting positions, from which r²SCAN+rVV10 relaxed it, with its middle held. A reconstruction may have been missed.", "The remaining notes are on the crystal's structure and ground state.", "Without spin–orbit coupling, a narrow gap in r²SCAN+rVV10 of a compound of Sb, Te, Hg or Tl can be too wide as well as too narrow.", "With spin–orbit coupling a gap in r²SCAN+rVV10 is usually too narrow, so it needn't be nearer the real one than the gap without."], "caution": "Some of these results are doubtful; see the notes after them.", "values": {"mean_surface_energy_J_per_m2": 0.52, "ionisation_energy_eV": [5.51, 5.51], "electron_affinity_eV": [4.52, 4.52], "ionisation_energy_hse06_eV": [5.74, 5.73], "electron_affinity_hse06_eV": [4.3, 4.29], "mean_tensile_surface_stress_averaged_over_directions_N_per_m": 0.1, "outer_atoms_move_out_from_slab_middle_A": [{"Cd": -1.38}, {"Cd": {"least": -1.46, "greatest": -1.33}}]}, "structure": {"cell": {"a": 8.821, "b": 26.462, "c": 12.468}, "sites": [["Cd", "16b", 0.0005, 0.2442, 0], ["Cd", "16b", 0.0106, 0.0804, 0.5064], ["Cd", "16b", 0.0111, 0.418, 0.5096], ["Te", "16b", 0.0012, 0.3309, 0.1297], ["Se", "8a", 0, 0, 0.1314], ["Se", "8a", 0, 0, 0.6313], ["Se", "16b", 0.0002, 0.1649, 0.13]], "relaxed_in": "r²SCAN+rVV10", "starting_structure": "a calculated one from the Alexandria database", "slab": {"atoms": 72, "thickness_A": 18.7, "surface_cell": {"a": 8.82, "b": 13.95, "gamma": 108.4}}}, "ground_state": {"method": "r²SCAN+rVV10", "program": "dft", "energy_above_hull_meV_per_atom": 8, "magnetic_order": "none"}, "notes_on_the_results": {"notes": ["Relaxing moves Cd atoms by up to 1.5 Å, so the values are of a face that has rearranged, and may no longer end as it was cut.", "The values leave out spin–orbit coupling, which takes the crystal's gap from 0.99 to 0.83 eV, and can move both band edges.", "The remaining notes are on the crystal's structure and ground state.", "The ground state's band edges weren't searched for again with spin–orbit coupling, so its gap with that may be too wide."]}, "run_times": {"this_property": ["The learned potential PET-OMat, first guess at the structure, which DFT may not use (24 atoms): 8 s on 4 vCPUs (AMD EPYC).", "The learned potential PET-OMat, screening and relaxations of candidate slabs, 3 runs (at most 128 atoms): from 65 s (1 face) to 8.5 min (15 faces) on 16 vCPUs (AMD EPYC), summing to 11 min.", "r²SCAN+rVV10 relaxation in a fixed cell, 4 runs (cell with vacuum): from 37 s (24 atoms, 9 k-points, 4 steps) to 2.6 min (48 atoms, 6 k-points, 6 steps) on 16 vCPUs (AMD EPYC), summing to 7.3 min.", "r²SCAN+rVV10 single point, 5 runs: from 60 s (24 atoms, 16 k-points, cell with vacuum) to 6.3 min (24 atoms, 72 k-points) on 4 vCPUs, summing to 15 min.", "r²SCAN+rVV10 single point, 3 runs (cell with vacuum): from 93 s (48 atoms, 12 k-points) to 3.3 min (72 atoms, 12 k-points) on 16 vCPUs (AMD EPYC), summing to 7.0 min.", "r²SCAN+rVV10 single point with band energies (48 atoms, 16 k-points, bands at 20 k-points, cell with vacuum): 7 s on one H100 GPU.", "r²SCAN+rVV10 single point with band energies (24 atoms, 32 k-points, bands at 1 k-point): 50 s on 4 vCPUs (Intel Xeon 6975P-C).", "HSE06 single point (24 atoms, 25 k-points): 72 s on 32 vCPUs (Intel Xeon).", "HSE06 single point, 2 runs (cell with vacuum): 3.3 min (24 atoms, 9 k-points) and 5.8 min (48 atoms, 4 k-points) on 16 vCPUs (Intel Xeon).", "r²SCAN+rVV10 single point, 4 runs (cell with vacuum): from 12 s (24 atoms, 9 k-points) to 6.4 min (120 atoms, 6 k-points) on 16 vCPUs, summing to 9.7 min.", "r²SCAN+rVV10 relaxation in a fixed cell, 2 runs (cell with vacuum, 5 steps): 4.7 min (72 atoms, 6 k-points) and 5.6 min (120 atoms, 4 k-points) on 16 vCPUs (Intel Xeon).", "r²SCAN+rVV10 single point with band energies, 2 runs (cell with vacuum): 7.5 min (72 atoms, 12 k-points, bands at 17 k-points) and 14 min (120 atoms, 6 k-points, bands at 14 k-points) on 16 vCPUs (Intel Xeon).", "Together these used 22 vCPU-hours and 7 s of an H100.", "These runs were for 3 cuts of its faces together."]}}